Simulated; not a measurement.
{"formula": "YRuO3", "space_group": "Pnma", "property": "relaxed structure and formation energy", "method": {"name": "r²SCAN", "program": "dft", "known_error": "On oxides and halides in our tests, it missed measured formation enthalpies by 0.07 eV per atom and volumes by 1% on average. Its competing phases and elements may have used one too. Put on one zero, their energies agreed within 0.13 meV per atom in nine of ten, but about one magnetic run in fifty ended in another state."}, "notes": ["A learned potential took the relaxation's first steps, and DFT finished it. No distortion of lower symmetry was looked for, except any that an order of spins or orbitals brings, so the crystal may be unstable against one.", "The hull is built from a list of measured and predicted phases of these elements, in the same method. Most of those were relaxed by a learned potential and then loosely by DFT, which in a few left the potential's cell as it was.", "In our tests the cohesive energies of 22 transition metals missed by 0.4 eV per atom on average, and a compound carries its elements' errors in proportion.", "A label such as O1 counts that element's sites, in the structure's order.", "The formation energy is relative to hcp Y (ferromagnetic in r²SCAN, unlike the real metal; the moments lower that metal by about 40 meV per Y atom), hcp Ru and O₂ molecules.", "Our list of phases has no other structure of this formula, so none was compared.", "The calculation leaves out spin–orbit coupling, which is strong on Ru, and can change or remove the moments, and with them the order and any gap.", "r²SCAN can choose the wrong magnetic order, or give one to a crystal that really has none."], "caution": "Some of these results are doubtful; see the notes after them.", "values": {"formation_energy_eV_per_atom": -2.438, "energy_above_hull_meV_per_atom": 76, "cohesive_energy_eV_per_atom": 6.23, "band_gap_eV": 0.31, "gap_is_direct": false, "least_direct_gap_eV": 0.34, "density_g_per_cm3": 6.91, "volume_Å3_per_atom": 11.43, "magnetic_order": "antiferromagnetic", "kind_of_order_is_decided_in_this_method": true, "net_moment_μB_per_formula_unit": 0.0, "dimensions_of_bonding": 3, "is_polar": false, "nearest_neighbours_Å": {"Ru–O": 2.02, "Y–O": 2.24}, "neighbours": {"Y": "8 O at 2.24 to 2.63 Å [1 more O at 3.20 Å]", "Ru": "6 O (2 at 2.02, 2 at 2.05 and 2 at 2.10 Å) [RuO₆ octahedron, angles 84 to 96°]", "O1": "2 Ru at 2.02 Å (136° apart) and 2 Y at 2.24 and 2.28 Å", "O2": "2 Ru at 2.05 and 2.10 Å and 3 Y (1 at 2.27, 1 at 2.49 and 1 at 2.63 Å)"}, "shortest_distances_of_other_pairs_Å": {"Y–Ru": 3.1, "Y–Y": 3.71, "Ru–Ru": 3.75}, "lowest_mixture_of_other_formulas": [{"formula": "Y2Ru2O7", "space_group": "Fd-3m", "share_of_atoms": 0.6, "formation_energy_eV_per_atom": -2.457, "structure_is_from": "the Materials Project"}, {"formula": "Y5Ru2O12", "space_group": "C2/m", "share_of_atoms": 0.345, "formation_energy_eV_per_atom": -3.011, "structure_is_by_analogy": true}, {"formula": "Ru", "share_of_atoms": 0.054}], "energy_above_that_mixture_meV_per_atom": 76}, "measured": ["Measured: band gap 0.07 eV (temperature dependence of resistivity)."], "structure": {"cell": {"a": 5.897, "b": 7.504, "c": 5.167}, "sites": [["Y", "4c", 0.081, 0.25, 0.4677], ["Ru", "4a", 0, 0, 0], ["O", "4c", 0.4403, 0.25, 0.6303], ["O", "8d", 0.1877, 0.5583, 0.6774]], "relaxed_in": "r²SCAN", "before_relaxation": {"source": "a calculated one from the Materials Cloud three-dimensional crystals database, as copied in the data set Massive Atomic Diversity", "space_group": "Pnma", "cell": {"a": 5.814, "b": 7.504, "c": 5.121}, "sites": [["Y", "4c", 0.0835, 0.25, 0.4665], ["Ru", "4a", 0, 0, 0], ["O", "4c", 0.4448, 0.25, 0.6319], ["O", "8d", 0.1916, 0.5593, 0.6742]]}}, "notes_on_the_results": {"notes": ["Through its 8 O, Y shares faces with 2 Ru, edges with 4 Y and 4 Ru, and corners with 6 Y and 2 Ru. Through its 6 O, Ru shares faces with 2 Y, edges with 4 Y, and corners with 2 Y and 6 Ru (Ru–O–Ru 136 to 142°).", "The relaxed crystal is itself among the listed phases, one built by analogy.", "The band gap is indirect, from a point near k = (0.32, 0.26, 0) to a point near k = (0.43, 0.47, 0). At their nearest, the two edges' k-points lie 0.26 Å⁻¹ apart. The least direct gap lies at a point near k = (0.36, 0.43, 0). Here k is in the reciprocal axes of the conventional cell.", "Without a U, the gap in r²SCAN of a compound with moments on an open d shell can be several times too narrow."]}, "run_times": {"relaxation_and_ground_state": ["r²SCAN single point, 2 runs (20 atoms): 9 s (120 k-points, light settings) and 23 s (54 k-points, spin-polarised) on 4 vCPUs.", "r²SCAN single point, 28 runs (spin-polarised): from 7 s (20 atoms, 120 k-points, light settings) to 2.9 min (40 atoms, 240 k-points) on 16 vCPUs, summing to 16 min.", "r²SCAN relaxation, 5 runs (spin-polarised, 6 steps): from 53 s (20 atoms, 90 k-points) to 6.0 min (40 atoms, 48 k-points) on 4 vCPUs (Intel Xeon), summing to 14 min.", "r²SCAN relaxation, 2 runs (spin-polarised, 6 steps): 39 s (40 atoms, 48 k-points) and 48 s (20 atoms, 180 k-points) on 16 vCPUs (AMD EPYC).", "r²SCAN single point with band energies, 3 runs (20 atoms, 480 k-points, spin-polarised): from 35 s (bands at 30 k-points) to 51 s (bands at 183 k-points) on 16 vCPUs (AMD EPYC), summing to 2.1 min.", "Together these used 6.3 vCPU-hours."]}}